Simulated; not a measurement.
{"formula": "Ag5Zn6Al", "space_group": "C2/m", "property": "relaxed structure and formation energy", "method": {"name": "r²SCAN", "program": "dft", "known_error": "On alloys and other crystals with few anions or none in our tests, it missed measured formation enthalpies by 0.05 eV per atom and volumes by 1.5% on average. Its competing phases and elements may have used any of our builds. Put on one zero, their energies agreed within 0.13 meV per atom in nine of ten, but about one magnetic run in fifty ended in another state."}, "notes": ["A learned potential took the relaxation's first steps, and DFT finished it. No distortion of lower symmetry was looked for, except any that an order of spins or orbitals brings, so the crystal may be unstable against one.", "The hull is built from a list of measured and predicted phases of these elements, in the same method. Most of those were relaxed by a learned potential and then loosely by DFT, which in a few left the potential's cell as it was.", "In our tests the cohesive energies of 22 transition metals missed by 0.4 eV per atom on average, and a compound carries its elements' errors in proportion.", "The states at the Fermi level are averaged over about 0.1 eV.", "A label such as Ag1 counts that element's sites, in the structure's order.", "The formation energy is relative to fcc Ag, hcp Zn and fcc Al.", "Our list of phases has no other structure of this formula, so none was compared."], "values": {"formation_energy_eV_per_atom": -0.008, "energy_above_hull_meV_per_atom": 42, "cohesive_energy_eV_per_atom": 2.24, "band_gap_eV": 0.0, "states_at_fermi_level_per_eV_per_atom": 0.25, "unenhanced_sommerfeld_coefficient_mJ_per_K2_per_mol_of_atoms": 0.59, "density_g_per_cm3": 8.54, "volume_Å3_per_atom": 15.53, "magnetic_order": "none", "dimensions_of_bonding": 3, "is_polar": false, "nearest_neighbours_Å": {"Ag–Ag": 2.75, "Ag–Zn": 2.76, "Zn–Al": 2.76}, "neighbours": {"Ag1": "6 Zn (4 at 2.76 and 2 at 2.80 Å) and 6 Ag (4 at 2.85 and 2 at 2.87 Å) [cuboctahedron]", "Ag2": "4 Ag (1 at 2.75, 2 at 2.82 and 1 at 2.87 Å), 6 Zn (2 at 2.76 and 4 at 2.80 Å) and 2 Al at 2.81 Å [cuboctahedron]", "Ag3": "6 Zn (4 at 2.76 and 2 at 2.79 Å), 1 Al at 2.78 Å and 5 Ag (2 at 2.82, 2 at 2.85 and 1 at 2.93 Å) [cuboctahedron]", "Zn1": "1 Al at 2.76 Å, 5 Ag (2 at 2.76 and 3 at 2.80 Å) and 6 Zn (2 at 2.78, 2 at 2.85 and 2 at 2.86 Å) [cuboctahedron]", "Zn2": "5 Ag (3 at 2.76, 1 at 2.79 and 1 at 2.80 Å), 1 Al at 2.77 Å and 6 Zn at 2.78 to 2.89 Å [cuboctahedron]", "Al": "6 Zn (2 at 2.76 and 4 at 2.77 Å) and 6 Ag (2 at 2.78 and 4 at 2.81 Å) [cuboctahedron]"}, "lowest_mixture_of_other_formulas": [{"formula": "AgZn2", "space_group": "Fd-3m", "share_of_atoms": 0.75, "formation_energy_eV_per_atom": -0.048, "structure_is_by_analogy": true}, {"formula": "Ag3Al", "space_group": "R3", "share_of_atoms": 0.167, "formation_energy_eV_per_atom": -0.064, "structure_is_from": "the Materials Project"}, {"formula": "AgAl", "space_group": "Pmmn", "share_of_atoms": 0.083, "formation_energy_eV_per_atom": -0.043, "structure_is_from": "Alexandria"}], "energy_above_that_mixture_meV_per_atom": 42}, "structure": {"cell": {"a": 9.125, "b": 8.486, "c": 4.895, "beta": 100.45}, "sites": [["Ag", "2a", 0, 0, 0], ["Ag", "4g", 0, 0.338, 0], ["Ag", "4h", 0, 0.1728, 0.5], ["Zn", "4i", 0.2471, 0, 0.7347], ["Zn", "8j", 0.2501, 0.3355, 0.7549], ["Al", "2d", 0, 0.5, 0.5]], "relaxed_in": "r²SCAN", "before_relaxation": {"source": "a calculated one from the Alexandria database", "space_group": "C2/m", "cell": {"a": 9.232, "b": 8.531, "c": 5.004, "beta": 99.66}, "sites": [["Ag", "2a", 0, 0, 0], ["Ag", "4g", 0, 0.3374, 0], ["Ag", "4h", 0, 0.173, 0.5], ["Zn", "4i", 0.2481, 0, 0.7387], ["Zn", "8j", 0.2499, 0.3353, 0.7539], ["Al", "2d", 0, 0.5, 0.5]]}}, "notes_on_the_results": {"notes": ["No lower state came from starting with parallel spins."]}, "run_times": {"relaxation_and_ground_state": ["The learned potential PET-MAD, first guess at the structure, which DFT may not use (12 atoms): 13 s on 4 vCPUs (AMD EPYC).", "r²SCAN single point, 2 runs (12 atoms): 14 s (196 k-points, light settings) and 20 s (48 k-points, spin-polarised) on 4 vCPUs (AMD EPYC).", "r²SCAN single point, 3 runs (12 atoms): from 6 s (196 k-points, spin-polarised, light settings) to 12 s (500 k-points) on 16 vCPUs (AMD EPYC), summing to 29 s.", "r²SCAN relaxation, 2 runs (12 atoms): 13 s (216 k-points, 5 steps) and 37 s (500 k-points, 6 steps) on 16 vCPUs.", "r²SCAN single point with band energies (12 atoms, 256 k-points, bands at 358 k-points): 11 s on 16 vCPUs (AMD EPYC).", "Together these used 27 vCPU-minutes."]}}